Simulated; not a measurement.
{"formula": "Cr3Ir", "space_group": "Pm-3n", "property": "core-level shift in X-ray photoemission", "of": {"line": "Cr 2p", "reference": "chromium, in space group 229"}, "method": {"name": "r²SCAN without spin–orbit coupling, with a core electron lifted to the Fermi level on one atom in a supercell of 32 atoms, and the valence electrons relaxed (ΔSCF). Our own script subtracts the reference crystal's result", "program": "VASP 6.6.1", "known_error": "Our only tests on magnets were ten lines of Fe, Co, Ni, NiO, Co₃Sn₂S₂, CuBi₂O₄ and VN (to which r²SCAN gives moments), of which divalent Cu's lay 1.5 eV below the measured one, and the others from 0.7 below to 0.4 above, while in ionic oxides without moments most lines were about 1 eV too high."}, "notes": ["A positive shift is a higher binding energy than the reference's. The initial-state part is from the level's depth in the ground state, and the screening part is positive where the hole is screened less well than in the reference. Satellites, vibrations and surfaces are left out.", "The level's depth is from the crystal's own cell, and the screening part from two runs of the supercell with the same settings, with the hole and without. There the hole's atom is a species of its own, and the others may have softer PAW files.", "The reference was calculated at its measured structure.", "The remaining notes are on the crystal's structure and ground state.", "A real form can lie above another if it is made at high pressure or temperature. DFT can also misrank two forms, as r²SCAN puts rutile above anatase, and hcp Co above bcc.", "r²SCAN puts the magnetic metals Cr, Fe and Co too low in energy beside many of their compounds, so one that has been made can seem unstable, most of all where that element is among its competing phases.", "r²SCAN can give a metal moments that are too large, or that the real one lacks, and can choose the wrong order."], "caution": "The crystal's structure or ground state is in some doubt; see the notes after the results.", "structure": {"cell": {"a": 4.716}, "sites": [["Cr", "6c", 0.25, 0, 0.5], ["Ir", "2a", 0, 0, 0]], "relaxed_in": "r²SCAN", "starting_structure": "a measured one from the Crystallography Open Database"}, "values": {"binding_energy_from_the_fermi_level_eV": 573.42, "binding_energy_shift_eV": -0.84, "initial_state_part_eV": -0.72, "screening_part_eV": -0.11, "counted_from": "the Fermi level", "reference_counted_from": "the Fermi level"}, "ground_state": {"method": "r²SCAN", "program": "our DFT code", "energy_above_hull_meV_per_atom": 89, "magnetic_order": "antiferromagnetic"}, "notes_on_the_results": {"notes": ["The spins were started in the crystal's antiferromagnetic order. The reference, chromium, is calculated with no moments allowed, so any shift includes what the moments themselves do. The calculated moment on Cr, if it is real, would split the line into a multiplet. That is left out, since the level is averaged over both spins, so a spectrum's tallest peak may lie elsewhere. The hole changes its atom's valence moment from 2.0 to 3.0 μB. A real line then has satellites, and this is the energy of its best screened part.", "The remaining notes are on the crystal's structure and ground state.", "Another structure of this formula, one built by analogy with a form of Mn₃Ir, in space group Cmcm, lies 7 meV per atom below the crystal.", "In its magnetic order, a distortion strains the crystal by up to 1.2%, which is averaged out in the structure that is given."]}, "run_times": {"this_property": ["VASP, r²SCAN ground state with its core levels, 2 runs: 15 s (1 atom, 26×26×26 k-mesh) and 3.3 min (8 atoms, 864 k-points, spin-polarised) on 16 vCPUs (Intel Xeon).", "VASP, r²SCAN ΔSCF core-level binding energy from a ground state and a core-hole run, 2 runs (32 atoms, 4×4×4 k-mesh): 8.5 min and 37 min (spin-polarised) on 16 vCPUs.", "Together these used 13 vCPU-hours.", "Its runs, timed or not, include those on its reference."]}}